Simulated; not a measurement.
{"formula": "Fe3CoAs4", "space_group": "Pm", "property": "magnetic ground state among collinear orders", "method": {"name": "r²SCAN", "program": "dft", "known_error": "On metals of V to Ni other than oxides and halides in our tests, it told rightly whether a magnet has a net moment or is an antiferromagnet in 82 of 96, made strong magnets' net moments 14% too large on average, and gave moments to 13 of 22 that have no magnetic order. Its competing phases and elements may have used one too. Put on one zero, their energies agreed within 0.13 meV per atom in nine of ten, but about one magnetic run in fifty ended in another state."}, "notes": ["The moments are spins alone, and a site's is that within a sphere whose radius is about 0.4 of its atom's shortest bond.", "A label such as Fe1 counts that element's sites, in the structure's order.", "r²SCAN puts the magnetic metals Cr, Fe and Co too low in energy beside many of their compounds, so one that has been made can seem unstable, most of all where that element is among its competing phases.", "Plain r²SCAN's moments in the antiferromagnetic metals that we tested were about right where the measured ones are large, but 1 to 2 μB too high where those are about 2 μB or less. Plain r²SCAN also gives moments, small or large, to many metals that have no magnetic order."], "caution": "Some of these results are doubtful; see the notes after them.", "structure": {"cell": {"a": 5.445, "b": 3.389, "c": 6.018, "beta": 90.31}, "sites": [["Fe", "1a", 0, 0, 0], ["Fe", "1a", 0.4984, 0, 0.9036], ["Fe", "1b", 0.0077, 0.5, 0.4068], ["Co", "1b", 0.5054, 0.5, 0.4897], ["As", "1a", 0.3012, 0, 0.2844], ["As", "1a", 0.7902, 0, 0.6192], ["As", "1b", 0.2103, 0.5, 0.773], ["As", "1b", 0.7071, 0.5, 0.1267]], "relaxed_in": "r²SCAN", "starting_structure": "a guess, made by putting other elements into another crystal's structure, and relaxing or resizing it with learned potentials"}, "values": {"magnetic_order": "antiferromagnetic", "kind_of_order_is_decided_in_this_method": false, "net_moment_μB_per_formula_unit": 0.0, "site_moments_μB": {"Fe1": [2.24, -2.24], "Fe2": [2.14, -2.14], "Fe3": [1.87, -1.87], "Co": [0.36, -0.36]}, "list_of_orders": [{"order": "the ground state's order (spins opposed in all of the Fe1–Fe2 pairs at 2.78 Å, none of the Fe1–Fe3 pairs at 2.98 Å and all at 3.95 Å)", "energy_meV_per_magnetic_atom": -128}, {"order": "spins opposed in all of the Fe1–Fe2 pairs at 2.78 Å, all of the Fe1–Fe3 pairs at 2.98 Å and all at 3.95 Å", "energy_meV_per_magnetic_atom": -123}, {"order": "spins opposed in all of the Fe1–Fe2 pairs at 2.78 Å, none of the Fe1–Fe3 pairs at 2.98 Å and none at 3.95 Å", "energy_meV_per_magnetic_atom": -70}, {"order": "parallel spins on Fe1, Fe2 and Fe3 with Co opposed", "energy_meV_per_magnetic_atom": 0}]}, "ground_state": {"method": "r²SCAN", "program": "dft", "energy_above_hull_meV_per_atom": 61}, "notes_on_the_results": {"notes": ["By their coarse meshes of k-points, the list's energies can be several meV off.", "The magnetic order is undecided, since the lowest states are too close to rank with confidence. One of them has a net moment of 0.9 μB per formula unit, and the values are for another. Spins are opposed in all of the Fe1–Fe2 pairs at 2.78 Å and in none of the Fe1–Fe3 pairs at 2.98 Å.", "This is the lowest state found from 53 collinear starts. The list's distances and energies, per Fe, are from rougher runs with fewer k-points, on one structure close to the final one. With the two compared states relaxed and with the full k-points, this state lies 109 meV per Fe below the state whose large Fe spins are parallel. The list leaves out further states, from −33 up."]}}